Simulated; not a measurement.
{"formula": "CrNi2Zn", "space_group": "P4/mmm", "property": "electric field gradients and quadrupole couplings", "method": {"name": "r²SCAN", "program": "our DFT code", "known_error": "In our tests on 74 crystals, none a known magnet or with a U, 83 quadrupole couplings lay typically 10% from the measured ones, but small ones can be far off, and in four salts with nearly degenerate d orbitals Fe's Mössbauer splittings were mostly 1.6 to 3 times too large."}, "notes": ["The gradients are for atoms at rest. Vzz is the tensor's principal value of largest size. A coupling is the size of eQVzz/h, for the isotope's tabulated quadrupole moment Q (Stone, IAEA, INDC(NDS)-0833, 2021).", "The gradient at Ni is less sure than the known error says. In our repeats of gradients over 0.3 × 10²¹ V/m² that passed our other checks, our DFT code's and VASP's sizes differed by over a quarter at 17 of 48 sites of Ni and 12 of 44 of Ir, against 4% of all others.", "The gradients are those of the magnetic state, whose order, uneven filling of the orbitals or slight distortion can give a site a gradient or an asymmetry that the structure's symmetry forbids. Where it makes a site's atoms differ, the largest is given. An NQR line leaves out the hyperfine field of that order, which would split it.", "The remaining notes are on the crystal's structure and ground state.", "r²SCAN puts the magnetic metals Cr, Fe and Co too low in energy beside many of their compounds, so one that has been made can seem unstable, most of all where that element is among its competing phases.", "r²SCAN can give a metal moments that are too large, or that the real one lacks, and can choose the wrong order."], "caution": "Some of these results are doubtful; see the notes after them.", "values": {"sites": {"Cr": {"Vzz_1e21_V_per_m2": -0.77, "asymmetry": 0.0, "isotope": "53Cr", "quadrupole_coupling_size_MHz": 2.81, "highest_NQR_line_MHz": 1.4}, "Ni": {"Vzz_1e21_V_per_m2": 0.93, "asymmetry": 0.0, "isotope": "61Ni", "quadrupole_coupling_size_MHz": 3.65, "highest_NQR_line_MHz": 1.83}, "Zn": {"Vzz_1e21_V_per_m2": -1.08, "asymmetry": 0.0, "Vzz_axis": "along c", "isotope": "67Zn", "quadrupole_coupling_size_MHz": 3.19, "highest_NQR_line_MHz": 0.957}}}, "structure": {"cell": {"a": 2.581, "c": 6.976}, "sites": [["Cr", "1a", 0, 0, 0], ["Ni", "2h", 0.5, 0.5, 0.2533], ["Zn", "1b", 0, 0, 0.5]], "relaxed_in": "r²SCAN", "starting_structure": "a calculated one from the Alexandria database"}, "ground_state": {"method": "r²SCAN", "program": "our DFT code", "energy_above_hull_meV_per_atom": 6, "magnetic_order": "antiferromagnetic"}, "notes_on_the_results": {"notes": ["At Cr and Ni, a coarser mesh of k-points may change the gradient by up to a quarter, or by 0.04 × 10²¹ V/m² where it is small."]}, "run_times": {"this_property": ["Our DFT code, r²SCAN single point with electric field gradients, 2 runs (8 atoms, spin-polarised): 29 s (1,944 k-points) and 65 s (4,096 k-points) on 16 vCPUs (AMD EPYC)."]}}